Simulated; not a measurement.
{"material": "amorphous HfSiO₄", "defect": "interstitial F", "method": "These results are calculated by density functional theory, in the hybrid HSE06 unless a key names another functional. The film is modelled by 6 periodic cells, with no surface, which were chosen from 8 for a low energy, a wide gap and few dangling bonds. First the learned potential PET-MAD-S 1.6 quenched them from the melt at about 70 K/ps, with springs to keep hot anions from pairing. r²SCAN then aged each by keeping whichever of over 100 local disturbances lowered it, and r²SCAN+rVV10 relaxed it to zero stress. Plain r²SCAN then relaxed its atoms once more. Each site is a random hollow of a cell. The film only relaxes about the defect, and isn't melted or annealed with it, so an impurity that was there during growth may be bonded otherwise. The search can move the defect by a bond or more, and to another place at each charge. Our plane-wave PAW DFT code relaxed each charge at fixed volume and spin, first in r²SCAN (500 eV) from distorted starts and from the neighbouring charges' structures, and then in HSE06 (450 eV) from the best of those, at Γ. Spin–orbit coupling and zero-point motion are left out. Charged cells have Kumagai and Oba's correction, and vertical levels that of Gake et al., both in our own code, with the film's dielectric constants from perturbation theory in r²SCAN, at Γ in one to three of its cells.", "known_error": "In our tests, mostly on vacancies, H and main-group guests in oxides and nitrides, a site's thermodynamic level in HSE06 moved by 0.05 eV in VASP at the same structures (root mean square), by 0.2 in a cell four times as large, and by 0.2 with 60% more starts, which moved a mean of six sites by 0.1. Most hardly moved, and a few by 1 eV or more. Those starts moved HSE06's vertical levels by 0.4 eV, and formation energies in both HSE06 and r²SCAN by 0.2, apart from two sites in Si₃N₄. Where we compared them, HSE06's gaps of such cells lay from about 1.5 eV under measured ones (SiO₂ and AlN) to about 1 over (Nb₂O₅), so whether a level near an edge is in a real film's gap isn't settled.", "check_against_measurements": "In HSE06, eleven vertical levels in amorphous oxides were 0.9 eV from measured absorption, photoemission and detrapping energies (root mean square), which misses our bar of 0.6, though an absorption also has the attraction that these leave out. The error in a change was 1.2 eV, against 2.1 for predicting none. HSE06's thermodynamic levels in two silicate glasses failed against redox potentials in melts: under 80% of pairs were in order, and changes were worse than predicting none. A melt compensates each charge and these cells don't, and the errors follow the defect's charge, by about 1 eV for each unit.", "definitions": "A level is the Fermi level at which two relaxed charges are equal in energy, whatever barrier lies between them. A vertical level keeps the atoms of its first charge, and has no attraction between electron and hole. Each method's edges are its own highest filled and lowest empty levels of the same cell with nothing added. They can be tail states, and they and the film's own traps can lie on the miscoordinated atoms that a fast quench leaves. U is the level at which a charge gains an electron less that at which it loses one. It is given only at sites where every carrier is on or beside the defect, so its mean needn't be the difference of the mean levels. A carrier counts as spread if under about half of it lies in a sphere of 15 atoms' volume. So small a cell can't hold a shallow, hydrogen-like state. A state with no unpaired electron is spin-restricted. Each method has its own state of each charge, which is the lowest that it found, except that one with a spread carrier has to be 0.7 eV lower to count, and one with a carrier trapped elsewhere 0.5 eV. Charges that weren't tried can be lower, as the film itself can trap further carriers. A bond is any contact within 0.45 Å of the covalent radii's sum that no third atom bridges at over 80°. Formation energies have the Fermi level at the method's own valence edge, and exchange atoms with F₂ molecules. They leave out what the glass itself gained, where undoing the defect shows a gain. An atom's spin or share is that in its Voronoi cell.", "charges_tried": ["0", "−1"], "site": "3 of 6", "place_angstrom": [2.96, 4.16, 1.77], "the_host_cells_atoms_by_number_of_bonds_in_r2scan": {"Hf": {"5": 3, "6": 9, "7": 6}, "O": {"2": 35, "3": 35, "4": 2}, "Si": {"4": 18}}, "structure_before_relaxing_made_from_the_r2scan_host": {"lattice_angstrom": [[11.518, -0.113, 0.34], [-0.113, 11.461, 0.199], [0.34, 0.199, 11.289]], "positions_angstrom": {"Hf1": [7.66, 9.2, 2.18], "Hf2": [6.88, 6.23, 3.73], "Hf3": [9.66, 10.24, 7.6], "Hf4": [7.88, 3.55, 4.8], "Hf5": [10.28, 5.76, 9.98], "Hf6": [1.87, 8.16, 2.47], "Hf7": [10.61, 1.58, 5.61], "Hf8": [9.3, 8.92, 10.45], "Hf9": [7.27, 6.75, 11.38], "Hf10": [7.3, 0.22, 5.04], "Hf11": [2.53, 3.62, 5.85], "Hf12": [1.2, 1.51, 1.29], "Hf13": [2.42, 6.29, 8.42], "Hf14": [11.29, 7.45, 7.28], "Hf15": [5.84, 5.38, 6.86], "Hf16": [1.48, 0.86, 7.5], "Hf17": [9.59, 0.59, 2.69], "Hf18": [4.98, 1.98, 6.75], "O19": [6.54, 9.59, 6.0], "O20": [5.34, 0.03, 6.17], "O21": [5.98, 5.49, 8.83], "O22": [7.21, 1.67, 10.68], "O23": [5.86, 9.75, 2.57], "O24": [10.62, 7.07, 11.47], "O25": [10.53, 7.1, 2.91], "O26": [0.44, 6.56, 8.76], "O27": [6.72, 6.99, 5.91], "O28": [11.37, 9.42, 6.47], "O29": [9.76, 3.47, 5.84], "O30": [6.53, 2.09, 5.36], "O31": [7.47, 4.14, 2.76], "O32": [2.27, 10.68, 8.38], "O33": [4.5, 3.94, 6.6], "O34": [4.78, 9.69, 8.24], "O35": [9.92, 5.5, 7.9], "O36": [4.1, 11.14, 3.84], "O37": [10.92, 6.75, 5.5], "O38": [9.6, 9.0, 1.24], "O39": [0.94, 3.48, 1.36], "O40": [8.79, 10.44, 9.35], "O41": [4.07, 6.64, 6.83], "O42": [8.59, 7.06, 9.86], "O43": [3.47, 5.2, 9.66], "O44": [3.64, 10.18, 10.57], "O45": [4.86, 0.98, 9.79], "O46": [3.94, 9.11, 5.83], "O47": [4.98, 6.28, 3.23], "O48": [0.95, 9.36, 3.75], "O49": [2.9, 8.11, 9.14], "O50": [2.88, 7.24, 4.4], "O51": [5.47, 6.03, 11.29], "O52": [6.28, 4.71, 4.91], "O53": [9.72, 2.86, 8.24], "O54": [4.51, 0.02, 1.01], "O55": [0.67, 8.42, 0.95], "O56": [7.76, 8.18, 4.07], "O57": [0.88, 2.35, 5.79], "O58": [3.36, 9.27, 2.07], "O59": [7.47, 6.99, 1.95], "O60": [11.11, 0.34, 1.5], "O61": [1.78, 7.71, 6.72], "O62": [3.01, 4.6, 4.2], "O63": [3.63, 1.87, 4.95], "O64": [3.06, 2.02, 7.4], "O65": [8.87, 5.54, 4.36], "O66": [5.37, 3.51, 10.48], "O67": [1.83, 4.95, 7.04], "O68": [8.08, 4.77, 0.2], "O69": [8.18, 10.69, 3.71], "O70": [2.5, 6.3, 2.16], "O71": [0.56, 1.94, 8.87], "O72": [9.82, 1.42, 10.4], "O73": [8.67, 0.18, 6.36], "O74": [10.49, 8.63, 8.75], "O75": [10.81, 3.91, 10.33], "O76": [2.63, 1.03, 11.13], "O77": [8.84, 8.62, 6.59], "O78": [10.95, 2.26, 3.45], "O79": [10.83, 11.32, 4.65], "O80": [7.52, 8.84, 11.43], "O81": [8.19, 11.25, 1.25], "O82": [11.07, 0.33, 7.19], "O83": [8.67, 1.66, 4.22], "O84": [1.79, 11.28, 5.4], "O85": [9.98, 4.26, 1.9], "O86": [8.54, 2.22, 1.32], "O87": [6.26, 2.34, 8.23], "O88": [11.47, 4.84, 3.86], "O89": [7.74, 4.32, 6.9], "O90": [2.12, 1.01, 2.9], "Si91": [3.19, 7.68, 5.93], "Si92": [7.57, 8.34, 5.68], "Si93": [10.4, 6.05, 4.17], "Si94": [11.27, 3.71, 2.73], "Si95": [9.3, 4.13, 7.3], "Si96": [10.69, 7.78, 1.45], "Si97": [8.47, 3.89, 1.51], "Si98": [5.95, 2.17, 9.79], "Si99": [3.33, 9.64, 9.08], "Si100": [4.42, 10.41, 2.42], "Si101": [5.05, 9.92, 6.68], "Si102": [5.02, 5.05, 10.07], "Si103": [3.41, 5.94, 3.43], "Si104": [0.46, 10.37, 4.87], "Si105": [4.0, 0.22, 10.91], "Si106": [8.57, 1.3, 11.39], "Si107": [2.99, 0.63, 4.18], "Si108": [10.66, 2.5, 9.55], "F109": [2.96, 4.16, 1.77]}}, "gap_in_hse06_ev": 6.04, "gap_in_r2scan_ev": 4.88, "levels": [{"charges": "0/−1", "above_valence_edge_in_hse06_ev": 1.08, "below_conduction_edge_in_hse06_ev": 4.95, "above_valence_edge_in_r2scan_ev": 0.46, "notes_on_hse06": ["Here the spin changes on the atoms beside the F, and hardly on the F itself."]}], "vertical_levels": [{"from_charge": "0", "to_charge": "−1", "above_valence_edge_in_hse06_ev": 2.83, "below_conduction_edge_in_hse06_ev": 3.21}, {"from_charge": "−1", "to_charge": "0", "above_valence_edge_in_hse06_ev": 0.02, "below_conduction_edge_in_hse06_ev": 6.02}], "states_in_hse06": [{"charge": "0", "unpaired_electrons": 1, "carriers": "on or beside the defect", "lowest_of_the_charges_tried_at_fermi_levels": "below 1.08 eV", "formation_energy_in_hse06_ev": -0.8, "formation_energy_in_r2scan_ev": -1.15, "bonds_of_the_added_F": "Si at 1.59 Å", "atoms_with_most_spin": [{"atom": "O47", "spin": 0.68, "from_the_added_atom_angstrom": 2.6, "bonds": "Si at 1.69, Hf at 2.13 Å"}, {"atom": "O52", "spin": 0.19, "from_the_added_atom_angstrom": 3.7, "bonds": "Hf at 2.02, Hf at 2.04, Hf at 2.14 Å"}, {"atom": "O70", "spin": 0.13, "from_the_added_atom_angstrom": 2.6, "bonds": "Si at 1.59, Hf at 2.04 Å"}], "unpaired_electrons_tried_in_either_method": [1], "starts": {"HSE06": 1, "r²SCAN": 22}, "largest_force_ev_per_angstrom": 0.045, "relaxed_positions_of_atoms_that_moved_over_0.15_angstrom": {"Hf6": [2.12, 7.99, 2.64], "O25": [10.22, 7.03, 2.9], "O47": [4.98, 5.84, 3.26], "O55": [0.74, 8.09, 1.2], "O58": [3.49, 9.18, 2.06], "O59": [7.28, 7.05, 1.97], "O62": [2.82, 4.45, 4.14], "O70": [2.78, 6.16, 2.02], "Si103": [3.55, 5.05, 2.86], "F109": [4.0, 3.83, 1.95]}}, {"charge": "−1", "unpaired_electrons": 0, "lowest_of_the_charges_tried_at_fermi_levels": "above 1.08 eV", "formation_energy_in_hse06_ev": 0.29, "formation_energy_in_r2scan_ev": -0.69, "correction_included_in_hse06_ev": 0.11, "bonds_of_the_added_F": "Si at 1.60 Å", "other_minima": [{"uncorrected_energy_over_this_in_hse06_ev": 0.26, "unpaired_electrons": 0}], "unpaired_electrons_tried_in_either_method": [0], "starts": {"HSE06": 2, "r²SCAN": 12}, "largest_force_ev_per_angstrom": 0.011, "relaxed_positions_of_atoms_that_moved_over_0.15_angstrom": {"Hf6": [2.08, 8.01, 2.61], "O25": [10.31, 7.07, 2.91], "O47": [4.97, 6.09, 3.1], "O50": [2.82, 7.39, 4.4], "O55": [0.72, 8.24, 1.14], "O58": [3.48, 9.18, 2.04], "O70": [2.54, 6.16, 2.05], "Si103": [3.59, 5.25, 2.85], "F109": [4.01, 4.0, 1.93]}}]}